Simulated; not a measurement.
{"formula": "NaRa2NpO6", "space_group": "Fm-3m", "property": "refractive index and optical absorption", "method": {"name": "r²SCAN with spin–orbit coupling, by independent particles, with the shift that would give HSE06's gap without the coupling, and without excitons, local fields or phonons", "program": "dft", "known_error": "In our tests it missed 15 measured gaps of compounds of Tl, Pb or Bi by 0.4 eV on average, mostly too low, and eight refractive indices were 4% too high."}, "notes": ["Each transition is smeared by 0.1 eV, which limits how well an onset is placed.", "The remaining notes are on the crystal's structure and ground state.", "Nearly all the compounds of Ra from which the hull is built are copies of like elements' compounds, so a missing competing phase is likelier than usual.", "Where empty 5f levels set the gap, that in r²SCAN can be far narrower than a hybrid functional's, and we haven't tested it against measurement.", "With spin–orbit coupling a gap in r²SCAN is usually too narrow, so it needn't be nearer the real one than the gap without."], "caution": "Some of these results are doubtful; see the notes after them.", "structure": {"cell": {"a": 8.684}, "sites": [["Na", "4a", 0, 0, 0], ["Ra", "8c", 0.25, 0.25, 0.25], ["Np", "4b", 0.5, 0.5, 0.5], ["O", "24e", 0.2684, 0, 0]], "relaxed_in": "r²SCAN", "starting_structure": "a guess, made by putting other elements into another crystal's structure, with its cell estimated from like compounds, by learned potentials and a fit to DFT's volumes"}, "values": {"refractive_index_at_long_wavelengths": 1.98, "electronic_permittivity": 3.94, "refractive_index_at_589_nm": 2.04, "abbe_number": null, "onset_of_direct_absorption_at_1_per_μm_eV": 3.01, "onset_above_band_gap_eV": 0.28, "onset_of_direct_absorption_at_10_per_μm_eV": 4.79, "direct_absorption_at_589_nm_per_μm": 0, "efficiency_of_an_ideal_solar_cell_0.5_μm_thick_by_direct_absorption_percent": 4.6}, "ground_state": {"method": "r²SCAN", "program": "dft", "energy_above_hull_meV_per_atom": 0, "magnetic_order": "none"}, "notes_on_the_results": {"notes": ["Every transition is moved up by 1.77 eV, which without the coupling would make the least direct gap 3.12 eV, as in HSE06. The coupling narrows r²SCAN's least direct gap by 0.40 eV, to 0.95 eV, which the shift makes 2.73 eV. It narrows r²SCAN's band gap by 0.37 eV, and the same change turns the 3.10 eV in HSE06 into 2.73 eV.", "Up to 10 eV, the mean ε₂, smoothed by 0.1 eV, has 6 peaks, of which the lowest in energy and the most prominent are 0.55 at 3.7 eV, 4.5 at 5.1 eV, 5.7 at 7.7 eV and 5.6 at 9.1 eV.", "The index rises by 0.0490 from 656 to 486 nm, for an Abbe number of 21.2, which doesn't count, since the crystal absorbs at or near those wavelengths.", "Sunlight (AM1.5G) offers 3.8 mA/cm² above the band gap of 2.73 eV, of which a film 500 nm thick on a mirror, with no reflection at its front, absorbs 2.1. With only the radiative loss of a perfect absorber with that gap, a film's efficiency would be 4.6%. That is as uncertain as the absorption near the edge.", "Without the coupling, by the same functional and shift, absorption would reach 1 per μm at 3.74 eV, which is 0.64 eV above its band gap of 3.10 eV; the index at 589 nm would be 2.04; the Abbe number would be 25.4; a film's efficiency would be 0.7%.", "With an empty 5f shell, the real absorption can begin far under HSE06's gap. UO₃'s begins about 1 eV under it (Wei et al., Chem. Sci. 16, 6744, 2025), and uranyl salts absorb from 2.5 eV (Skrodzki et al., Sci. Rep. 8, 11629, 2018), though our HSE06 gives UO₂F₂ a gap of 5.0 eV. The shift exceeds the unshifted direct gap with the coupling, so the strength of the absorption near the edge is uncertain. r²SCAN misplaces the f levels of Np, so the transitions from or to them are unreliable."]}, "run_times": {"this_property": ["HSE06 single point with band energies (10 atoms, 5×5×5 k-mesh, bands at 4 k-points): 5.8 min on 16 vCPUs (Intel Xeon).", "r²SCAN+SOC single point with band energies (10 atoms, 4×4×4 k-mesh, with a search for the band edges over many further k-points): 18 s on 16 vCPUs (AMD EPYC).", "r²SCAN+SOC single point with independent-particle optics (10 atoms, 6×6×6 k-mesh, 30×30×30 k-mesh for the optics, 112 empty bands): 26 min on 32 vCPUs (Intel Xeon).", "r²SCAN single point with independent-particle optics (10 atoms, 6×6×6 k-mesh, 30×30×30 k-mesh for the optics, 56 empty bands): 2.2 min on 16 vCPUs (Intel Xeon).", "r²SCAN single point with independent-particle optics (10 atoms, 5×5×5 k-mesh, 56 empty bands, k·p interpolation between the k-points): 29 s on 4 vCPUs (AMD EPYC).", "Together these used 16 vCPU-hours."]}}